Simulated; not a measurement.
{"formula": "NiFe2(PO4)2", "space_group": "P2_1", "property": "effective masses", "method": {"name": "r²SCAN+U without spin–orbit coupling or phonons, as the bare bands' conductivity masses, averaged over each edge's carriers at 300 K", "program": "The DFT code and BoltzTraP2 26.3.1"}, "notes": ["A carrier's mass is the harmonic mean over directions.", "The distance to the next band is the least at one k-point, among the states within 0.1 eV of the edge.", "The moments are held in their order, which a real crystal may have lost at 300 K. Another order, even of nearly the same energy, can halve or double a heavy mass.", "Values are capped at 50 mₑ. A heavier mass is only rough, and the interpolation's noise can make it far too light.", "These masses can depend strongly on the U, and with the same U two codes differed by a quarter in one of our tests. Real carriers in such a crystal may hop as small polarons, which are left out.", "Coordinates of k are in the reciprocal axes of the conventional cell.", "The remaining notes are on the crystal's structure and ground state.", "In our tests on oxides, the gap in r²SCAN with a U missed measured ones by 0.5 eV on average, and was about as often too wide as too narrow.", "r²SCAN+U can choose the wrong magnetic order, or give one to a crystal that really has none."], "caution": "Some of these results are doubtful; see the notes after them.", "structure": {"cell": {"a": 5.957, "b": 4.794, "c": 10.302, "beta": 91.1}, "sites": [["Ni", "2a", 0.2413, 0, 0.0258], ["Fe", "2a", 0.2364, 0.5227, 0.5301], ["Fe", "2a", 0.4958, 0.0068, 0.7542], ["P", "2a", 0.2495, 0.437, 0.8534], ["P", "2a", 0.2611, 0.074, 0.3445], ["O", "2a", 0.0536, 0.3186, 0.9308], ["O", "2a", 0.0676, 0.1867, 0.4259], ["O", "2a", 0.2504, 0.3258, 0.7134], ["O", "2a", 0.257, 0.1873, 0.2047], ["O", "2a", 0.2669, 0.7562, 0.8574], ["O", "2a", 0.2781, 0.7557, 0.3491], ["O", "2a", 0.4603, 0.2881, 0.9194], ["O", "2a", 0.4719, 0.2206, 0.4095]], "relaxed_in": "r²SCAN+U (U = 2.4 eV on Ni and 2.5 eV on Fe)", "starting_structure": "a calculated one from the Materials Project"}, "values": {"electron_mass_mₑ": 9.8, "electron_masses_by_direction_mₑ": {"along a": 3.3, "along b": "over 50", "along c": "over 50"}, "electron_density_of_states_mass_mₑ": 14, "effective_density_of_conduction_states_at_300_K_per_cm3": 1.3e+21, "conduction_bottom_at": "zone-boundary point k = (0.5, 0.5, 0)", "distance_to_the_next_conduction_band_of_its_spin_eV": 0.17, "hole_mass_mₑ": "over 50", "hole_masses_by_direction_mₑ": {"along b": "over 50", "along c": "over 50", "normal to the bc plane": "over 50"}, "hole_density_of_states_mass_mₑ": 33, "effective_density_of_valence_states_at_300_K_per_cm3": 4.7e+21, "valence_top_at": "zone-boundary point k = (0, 0.5, 0)", "distance_to_the_next_valence_band_of_its_spin_eV": 0.25}, "ground_state": {"method": "r²SCAN+U", "program": "dft", "energy_above_hull_meV_per_atom": 15, "magnetic_order": "antiferromagnetic"}, "notes_on_the_results": {"notes": ["Electrons, whose edge lies at the zone-boundary point k = (0.5, 0.5, 0): 3.33 mₑ along a, 210 along b and 7300 along c, with a harmonic mean of 9.85. Their density-of-states mass, with all bands and valleys, is 13.9 mₑ. At the edge's own wavevector, the next band of its spin lies 0.33 eV higher. Among the states within 0.1 eV of the edge, that vertical distance falls to about 0.17 eV.", "The valence band comes within 0.02 eV of its top at the zone-boundary point k = (0.5, 0.5, 0) too.", "Holes, whose edge lies at the zone-boundary point k = (0, 0.5, 0): 650 mₑ along b, 900 along c and 4800 normal to the bc plane, with a harmonic mean of 1000. Their band comes within 0.02 eV of that edge at the zone-boundary point k = (0.5, 0.5, 0), where the gap counts as direct. Their density-of-states mass, with all bands and valleys, is 32.8 mₑ. At the edge's own wavevector, the next band of its spin lies 0.33 eV lower. Among the states within 0.1 eV of the edge, that vertical distance falls to about 0.25 eV.", "The remaining notes are on the crystal's structure and ground state.", "The crystal lies 15 meV per atom above another structure of this formula, one from the Materials Project in space group P2_1/c."], "on_the_method": {"known_error": "We have no test on magnets or on bands as narrow as its electrons' and holes', whose masses depend strongly on the functional and the U, and whose real carriers often hop as small polarons."}}, "run_times": {"this_property": ["r²SCAN+U single point with band energies, 4 runs (26 atoms, 128 k-points, spin-polarised): from 86 s (bands at 91 k-points) to 3.6 min (bands at 320 k-points) on 16 vCPUs (AMD EPYC), summing to 11 min.", "BoltzTraP2, band interpolation and Boltzmann transport (26 atoms, 8 bands, 356 irreducible k-points): 6 s on 4 vCPUs (AMD EPYC).", "Together these used 3.0 vCPU-hours."]}}